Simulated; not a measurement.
{"formula": "KLuW2O8", "space_group": "C2/c", "property": "the electronic and static permittivities, Born charges and optical vibrations at Γ", "method": {"name": "the dielectric response, starting from the crystal as relaxed in HSEsol", "program": "our DFT code", "run_in": "HSEsol", "by_quantity": ["birefringence: HSEsol, of the electrons alone, at long wavelengths; in size", "refractive index: HSEsol, of the electrons alone, at long wavelengths"], "in_general": "Perturbation theory gives the electronic permittivity and, except in most magnets, the Born charges. Where it can't take the ground state's functional, another stands in. Harmonic vibrations give the ions' part. Against measurements, r²SCAN's electronic permittivity was typically 5% off (HSE06's 2%), at worst 31% high or 66% low, and the top frequency 3%. Across 120 crystals, r²SCAN's static permittivity was typically 4% off below 20, and 21% above. Our DFT code gives the electrons' response and force constants. A repeat uses VASP. Our own scripts take slopes where runs give only forces or Berry phases, impose symmetry and sum rules, find the modes, and apply Gonze and Lee's formulas.", "caveats": ["Our DFT code calculated the response to a field and the vibrations at Γ by perturbation theory in HSEsol, for the relaxed crystal. The force constants come from a coarser k-mesh than usual, and are corrected by the change that r²SCAN shows between the two. The field's k-mesh was a little too coarse. So the response is corrected by two thirds of the change that r²SCAN shows from that mesh to a converged one, since HSE06's electronic permittivity changed by about that share in our tests.", "Those differ slightly, which adds to the error of any difference between the runs, and can by itself fail a check."]}, "values": {"electronic_permittivity": 3.97, "static_permittivity": 13.0, "refractive_index": 1.994, "birefringence": 0.085, "lowest_optical_vibration_at_Γ_in_cm⁻¹": 63, "highest_vibration_at_Γ_without_the_longitudinal_shift_in_cm⁻¹": 976, "highest_vibration_at_Γ_with_the_longitudinal_shift_in_cm⁻¹": 978}, "structure": {"cell": {"a": 10.556, "b": 10.212, "c": 7.398, "beta": 130.85}, "sites": [["K", "4e", 0, 0.2035, 0.25], ["Lu", "4e", 0, 0.7728, 0.25], ["W", "8f", 0.1979, 0.5002, 0.2341], ["O", "8f", 0.0212, 0.3906, 0.9675], ["O", "8f", 0.1268, 0.086, 0.6884], ["O", "8f", 0.1918, 0.4263, 0.4464], ["O", "8f", 0.2196, 0.1572, 0.1214]], "relaxed_in": "HSEsol", "starting_structure": "a measured one from the Crystallography Open Database"}, "notes_on_the_results": {"notes": ["Our DFT code calculated the response to a field and the vibrations at Γ by perturbation theory in HSEsol, for the relaxed crystal. The force constants come from a coarser k-mesh than usual, and are corrected by the change that r²SCAN shows between the two. The field's k-mesh was a little too coarse. So the response is corrected by two thirds of the change that r²SCAN shows from that mesh to a converged one, since HSE06's electronic permittivity changed by about that share in our tests. Uncorrected, its mean is 3.93.", "Electronic permittivity ε∞, with the ions held: 3.81 along b, and from 3.96 to 4.15 in the plane of a and c, with a mean of 3.97. Well below the gap and above the vibrations, the mean gives a refractive index of 1.994, and the birefringence is 0.085.", "Born charges in e, as means over directions, with their range over an element's sites: K +1.25, Lu +4.58, W +6.01, O −2.42 to −2.16.", "Static permittivity, with the ions free and the cell held: 11.5 along b, and from 11.7 to 15.9 in the plane of a and c, with a mean of 13.0. Of the 9.05 that the ions add to the mean, 1.58 comes from the vibration at 267 cm⁻¹ (kinetic energy 86% O and 13% W), 1.19 from that at 156 cm⁻¹ (37% K, 25% W, 22% Lu and 16% O) and 0.93 from that at 138 cm⁻¹ (59% K, 19% Lu and 15% W). The lowest vibration that adds 0.1 or more is at 103 cm⁻¹ (46% W and 39% Lu), and adds 0.16. The polar vibrations' mean frequency, weighted by what each adds and taken over inverse squares, is 188 cm⁻¹.", "Optical vibrations at Γ, without the longitudinal shift, run from 63 to 976 cm⁻¹, and number 69. The lowest one's kinetic energy is 57% Lu and 34% W, and the highest one's 97% O. With the field that a long polar wave brings, the highest frequency in any direction is 978 cm⁻¹."]}, "run_times": {"this_calculation": ["Our DFT code, HSEsol DFPT Γ-point phonons with their ground state (24 atoms, 16 k-points): 37 min on 16 vCPUs (AMD EPYC).", "Our DFT code, r²SCAN DFPT Γ-point phonons with their ground state, 2 runs (24 atoms): 44 s (3×3×3 k-mesh) and 68 s (16 k-points) on 16 vCPUs (Intel Xeon).", "Our DFT code, HSEsol single point (24 atoms, 2×2×2 k-mesh): 50 s on 16 vCPUs (Intel Xeon).", "Our DFT code, HSEsol DFPT permittivity and Born charges with their ground state (24 atoms, 2×2×2 k-mesh): 12 min on 16 vCPUs (Intel Xeon).", "Our DFT code, r²SCAN DFPT permittivity and Born charges with their ground state (24 atoms, 2×2×2 k-mesh): 1.8 min on 16 vCPUs (Intel Xeon).", "Our DFT code, r²SCAN DFPT permittivity and Born charges with their ground state (24 atoms, 3×3×3 k-mesh, further k-points of its own for the field's response): 30 s on 16 vCPUs (Intel Xeon).", "Together these used 14 vCPU-hours."]}}